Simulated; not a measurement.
{"formula": "Hf2Cu3", "space_group": "I4/mmm", "property": "relaxed structure and formation energy", "method": {"name": "r²SCAN", "program": "dft", "known_error": "On alloys and other crystals with few anions or none in our tests, it missed measured formation enthalpies by 0.05 eV per atom and volumes by 1.5% on average. Its competing phases and elements may have used any of our builds. Put on one zero, their energies agreed within 0.13 meV per atom in nine of ten, but about one magnetic run in fifty ended in another state."}, "notes": ["A learned potential took the relaxation's first steps, and DFT finished it. No distortion of lower symmetry was looked for, except any that an order of spins or orbitals brings, so the crystal may be unstable against one.", "The values with spin–orbit coupling rest on a further run, with no atom moved and the spins started along c. All the others leave it out.", "The hull is built from a list of measured and predicted phases of these elements, in the same method. Most of those were relaxed by a learned potential and then loosely by DFT, which in a few left the potential's cell as it was.", "In our tests the cohesive energies of 22 transition metals missed by 0.4 eV per atom on average, and a compound carries its elements' errors in proportion.", "The states at the Fermi level are averaged over about 0.1 eV.", "A label such as Cu1 counts that element's sites, in the structure's order.", "The formation energy is relative to hcp Hf and fcc Cu."], "caution": "Some of these results are doubtful; see the notes after them.", "values": {"formation_energy_eV_per_atom": -0.122, "energy_above_hull_meV_per_atom": 67, "cohesive_energy_eV_per_atom": 5.0, "band_gap_eV": 0.0, "states_at_fermi_level_per_eV_per_atom": 0.49, "unenhanced_sommerfeld_coefficient_mJ_per_K2_per_mol_of_atoms": 1.15, "density_g_per_cm3": 11.67, "volume_Å3_per_atom": 15.58, "magnetic_order": "antiferromagnetic", "kind_of_order_is_decided_in_this_method": false, "net_moment_μB_per_formula_unit": 0.0, "formation_energy_with_spin_orbit_eV_per_atom": -0.124, "band_gap_with_spin_orbit_eV": 0.0, "states_at_fermi_level_with_spin_orbit_per_eV_per_atom": 0.51, "dimensions_of_bonding": 3, "is_polar": false, "nearest_neighbours_Å": {"Cu–Cu": 2.58, "Hf–Cu": 2.75}, "neighbours": {"Hf": "9 Cu (4 at 2.75, 1 at 2.76 and 4 at 2.79 Å) and 5 Hf at 3.22 Å", "Cu1": "8 Hf at 2.79 Å and 6 Cu (2 at 3.16 and 4 at 3.22 Å)", "Cu2": "9 Cu (4 at 2.58, 1 at 3.16 and 4 at 3.22 Å) and 5 Hf (4 at 2.75 and 1 at 2.76 Å)"}, "lowest_mixture_of_other_formulas": [{"formula": "Hf7Cu10", "space_group": "Cmce", "share_of_atoms": 0.938, "formation_energy_eV_per_atom": -0.19, "structure_is_from": "the Materials Project"}, {"formula": "Hf2Cu7", "space_group": "C2/m", "share_of_atoms": 0.062, "formation_energy_eV_per_atom": -0.168, "structure_is_by_analogy": true}], "energy_above_that_mixture_meV_per_atom": 67}, "structure": {"cell": {"a": 3.217, "c": 15.054}, "sites": [["Hf", "4e", 0, 0, 0.393], ["Cu", "2a", 0, 0, 0], ["Cu", "4e", 0, 0, 0.2099]], "relaxed_in": "r²SCAN", "before_relaxation": {"source": "a calculated one from the Alexandria database", "space_group": "I4/mmm", "cell": {"a": 3.246, "c": 15.116}, "sites": [["Hf", "4e", 0, 0, 0.3935], ["Cu", "2a", 0, 0, 0], ["Cu", "4e", 0, 0, 0.2092]]}}, "notes_on_the_results": {"notes": ["Another structure of this formula, one built by analogy with a form of Ti₂Cu₃, in space group P4/nmm, lies 23 meV per atom below the crystal. That structure has a formation energy of −0.145 eV per atom and 15.6 Å³ per atom, and is listed with 10 atoms in its primitive cell. On its own mesh of k-points, that structure's gap is zero in r²SCAN.", "The relaxed crystal is itself among the listed phases, one built by analogy with a form of Ti₂Cu₃.", "The magnetic order is undecided, since the lowest states are too close to rank with confidence. DFT often gives a metal weak moments that the real one lacks, so this one's may not be real."]}, "run_times": {"relaxation_and_ground_state": ["The learned potential PET-MAD, first guess at the structure, which DFT may not use (5 atoms): 10 s on 4 vCPUs (AMD EPYC).", "r²SCAN single point, 11 runs: from 7 s (5 atoms, 147 k-points, spin-polarised) to 66 s (10 atoms, 256 k-points, spin-polarised, light settings) on 4 vCPUs (Intel Xeon), summing to 4.9 min.", "r²SCAN single point, 3 runs (10 atoms, spin-polarised): from 27 s to 34 s (both of those: 288 k-points, light settings) on 16 vCPUs (Intel Xeon), summing to 93 s.", "r²SCAN relaxation (5 atoms, 512 k-points, spin-polarised, 5 steps): 31 s on 4 vCPUs (Intel Xeon).", "r²SCAN relaxation (5 atoms, 1,125 k-points, spin-polarised, 4 steps): 13 s on 16 vCPUs (Intel Xeon).", "r²SCAN single point with band energies (10 atoms, 576 k-points, bands at 145 k-points, spin-polarised): 21 s on 16 vCPUs (AMD EPYC).", "r²SCAN single point with density of states (10 atoms, 162 k-points, 1,296-point k-mesh for the density of states, spin-polarised): 17 s on 16 vCPUs (Intel Xeon).", "r²SCAN+SOC single point with density of states (10 atoms, 162 k-points, 1,296-point k-mesh for the density of states): 94 s on 16 vCPUs (Intel Xeon).", "Together these used 86 vCPU-minutes."]}}